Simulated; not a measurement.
{"formula": "Ba2(OH)2ICl", "space_group": "P3m1", "property": "electric field gradients and quadrupole couplings", "method": {"name": "r²SCAN", "program": "dft", "known_error": "In our tests on 74 crystals, 83 quadrupole couplings of various elements lay typically 10% from the measured ones, and within 25% four times in five, though small ones can be far off."}, "notes": ["The gradients are for atoms at rest. Vzz is the tensor's principal value of largest size. A coupling is the size of eQVzz/h, for the isotope's tabulated quadrupole moment Q (Stone, IAEA, INDC(NDS)-0833, 2021). A site's number counts its element's sites in the structure's order.", "Spin–orbit coupling is left out, which can move the gradients at and beside I. In our tests it moved some heavy elements' by next to nothing, and Bi's in Bi₂Se₃ by over half.", "Our tests had no ²H. Where water or a CH₃, NH₃ or NH₄ group turns, a measured coupling is an average, and can be far smaller.", "The remaining notes are on the crystal's structure and ground state.", "The gap in r²SCAN is typically 20 to 30% too narrow, by our tests.", "With spin–orbit coupling a gap in r²SCAN is usually too narrow, so it needn't be nearer the real one than the gap without."], "structure": {"cell": {"a": 4.493, "c": 11.108}, "sites": [["Ba", "1a", 0, 0, 0], ["Ba", "1b", "1/3", "2/3", 0.4606], ["O", "1c", "2/3", "1/3", 0.4026], ["O", "1c", "2/3", "1/3", 0.9416], ["H", "1c", "2/3", "1/3", 0.3156], ["H", "1c", "2/3", "1/3", 0.8544], ["I", "1a", 0, 0, 0.6792], ["Cl", "1b", "1/3", "2/3", 0.174]], "relaxed_in": "r²SCAN", "starting_structure": "a calculated one from the Open Quantum Materials Database"}, "values": {"sites": {"Ba1": {"Vzz_1e21_V_per_m2": 12.5, "asymmetry": 0.0, "isotope": "137Ba", "quadrupole_coupling_size_MHz": 71.6, "highest_NQR_line_MHz": 35.8}, "Ba2": {"Vzz_1e21_V_per_m2": 7.4, "asymmetry": 0.0, "isotope": "137Ba", "quadrupole_coupling_size_MHz": 42.2, "highest_NQR_line_MHz": 21.1}, "O1": {"Vzz_1e21_V_per_m2": 13.0, "asymmetry": 0.0, "isotope": "17O", "quadrupole_coupling_size_MHz": 8.08, "highest_NQR_line_MHz": 2.42}, "O2": {"Vzz_1e21_V_per_m2": 12.8, "asymmetry": 0.0, "isotope": "17O", "quadrupole_coupling_size_MHz": 7.95, "highest_NQR_line_MHz": 2.39}, "H1": {"Vzz_1e21_V_per_m2": 4.46, "asymmetry": 0.0, "isotope": "2H", "quadrupole_coupling_size_MHz": 0.308, "highest_NQR_line_MHz": 0.231}, "H2": {"Vzz_1e21_V_per_m2": 4.36, "asymmetry": 0.0, "isotope": "2H", "quadrupole_coupling_size_MHz": 0.302, "highest_NQR_line_MHz": 0.226}, "I": {"Vzz_1e21_V_per_m2": 10.7, "asymmetry": 0.0, "isotope": "127I", "quadrupole_coupling_size_MHz": 177, "highest_NQR_line_MHz": 53.2}, "Cl": {"Vzz_1e21_V_per_m2": 0.73, "asymmetry": 0.0, "Vzz_axis": "along c (towards a neighbouring Ba)", "isotope": "35Cl", "quadrupole_coupling_size_MHz": 1.44, "highest_NQR_line_MHz": 0.72}}}, "ground_state": {"method": "r²SCAN", "program": "dft", "energy_above_hull_meV_per_atom": 25, "magnetic_order": "none"}, "notes_on_the_results": {"notes": ["By Löwdin's projections, Cl's p orbital along the axis of Vzz holds 1.82 electrons, and the two across it 1.86 each on average. These counts move charge from anions to cations, so they compare only between sites with like neighbours, and to about 0.03 electron. In our tests an imbalance of under 0.2 electron followed the gradient poorly."]}, "run_times": {"this_property": ["r²SCAN single point with electric field gradients (8 atoms, 243 k-points): 19 s on 4 vCPUs (Intel Xeon).", "r²SCAN single point (8 atoms, 243 k-points): 17 s on 4 vCPUs (Intel Xeon).", "Together these used 2.4 vCPU-minutes."]}}